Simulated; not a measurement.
{"formula": "Cs4SeF2", "space_group": "Cmcm", "property": "relaxed structure and formation energy", "method": {"name": "r²SCAN+rVV10", "program": "dft"}, "notes": ["A learned potential took the relaxation's first steps, and DFT finished it. No distortion of lower symmetry was looked for, except any that an order of spins or orbitals brings, so the crystal may be unstable against one.", "The hull is built from a list of measured and predicted phases of these elements, in the same method. Most of those were relaxed by a learned potential and then loosely by DFT, which in a few left the potential's cell as it was.", "A label such as Cs1 counts that element's sites, in the structure's order.", "The formation energy is relative to bcc Cs, trigonal Se and F₂ molecules.", "Our list of phases has no other structure of this formula, so none was compared.", "The gap in r²SCAN+rVV10 is typically 20 to 30% too narrow, by our tests."], "structure": {"cell": {"a": 4.701, "b": 13.563, "c": 14.697}, "sites": [["Cs", "4a", 0, 0, 0], ["Cs", "4c", 0, 0.4258, 0.25], ["Cs", "8f", 0, 0.269, 0.6098], ["Se", "4c", 0, 0.1109, 0.25], ["F", "8f", 0, 0.3708, 0.0576]], "relaxed_in": "r²SCAN+rVV10", "before_relaxation": {"source": "a calculated one from the Alexandria database", "space_group": "Cmcm", "cell": {"a": 4.753, "b": 14.478, "c": 14.919}, "sites": [["Cs", "4a", 0, 0, 0], ["Cs", "4c", 0, 0.4349, 0.25], ["Cs", "8f", 0, 0.2742, 0.6109], ["Se", "4c", 0, 0.1094, 0.25], ["F", "8f", 0, 0.3703, 0.058]]}}, "values": {"formation_energy_eV_per_atom": -2.19, "energy_above_hull_meV_per_atom": 43, "cohesive_energy_eV_per_atom": 3.27, "band_gap_eV": 2.43, "gap_is_direct": false, "least_direct_gap_eV": 2.45, "density_g_per_cm3": 4.6, "volume_Å3_per_atom": 33.46, "magnetic_order": "none", "dimensions_of_bonding": 3, "is_polar": false, "nearest_neighbours_Å": {"Cs–F": 2.82, "Cs–Se": 3.44}, "neighbours": {"Cs1": "4 F at 3.05 Å, 2 Se at 3.97 Å and 2 Cs at 3.99 Å [CsF₄Se₂ octahedron, angles 79 to 101°]", "Cs2": "2 F at 2.92 Å (150° apart), 3 Se (2 at 3.44 and 1 at 4.27 Å) and 4 Cs at 4.09 Å", "Cs3": "3 F (1 at 2.82 and 2 at 3.12 Å) and 2 Se at 3.53 Å [CsF₃Se₂ square pyramid]", "Se": "9 Cs (6 at 3.44 to 3.53 and 3 at 3.97 to 4.27 Å)", "F": "6 Cs at 2.82 to 3.12 Å"}, "lowest_mixture_of_other_formulas": [{"formula": "CsF", "space_group": "Fm-3m", "share_of_atoms": 0.571, "formation_energy_eV_per_atom": -2.919, "structure_is_from": "the Materials Project"}, {"formula": "Cs2Se", "space_group": "Pnma", "share_of_atoms": 0.429, "formation_energy_eV_per_atom": -1.319, "structure_is_from": "the Materials Project"}], "energy_above_that_mixture_meV_per_atom": 43}, "notes_on_the_results": {"notes": ["No moments survive from a start with parallel spins.", "The band gap is indirect, from the zone-boundary point k = (0, 1, 0) to Γ. The least direct gap lies at Γ. Here k is in the reciprocal axes of the conventional cell."], "on_the_method": {"known_error": "On compounds with a large volume per atom in our tests, it missed measured formation enthalpies by 0.06 eV per atom and volumes by 1.7% on average. Its competing phases and elements may have used any of our builds. Put on one zero, their energies agreed within 0.13 meV per atom in nine of ten, but about one magnetic run in fifty ended in another state."}}, "run_times": {"relaxation_and_ground_state": ["The learned potential PET-MAD, first guess at the structure, which DFT may not use (14 atoms): 10 s on 4 vCPUs (Intel Xeon).", "r²SCAN+rVV10 single point (14 atoms, 24 k-points, spin-polarised): 41 s on 4 vCPUs (Intel Xeon).", "r²SCAN+rVV10 single point (14 atoms, 96 k-points): 9 s on 16 vCPUs (Intel Xeon).", "r²SCAN+rVV10 relaxation (14 atoms, 24 k-points, 5 steps): 20 s on 16 vCPUs (Intel Xeon).", "r²SCAN+rVV10 single point with band energies (14 atoms, 24 k-points, bands at 44 k-points): 9 s on 16 vCPUs (Intel Xeon).", "r²SCAN+rVV10 single point with band energies (14 atoms, 24 k-points, bands at 16 k-points): 11 s on 4 vCPUs (AMD EPYC).", "Together these used 14 vCPU-minutes."]}}